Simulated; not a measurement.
{"formula": "PdGeS3", "space_group": "C2/m", "property": "doping limits", "method": {"name": "r²SCAN+rVV10 supercells of the charged native defects, at one k-point, corrected for their size, and set against HSE06's band edges", "program": "VASP 6.6.1, with our DFT code for the band edges and the permittivity, and pydefect 0.10.1 for the correction", "known_error": "Where two crystals' limits differed by 0.75 eV or more, the one with the lower value had reached the higher measured carrier density in 26 of 26 p-type pairs, mostly against three oxides, and 36 of 47 n-type ones, and in wide gaps the limits can be too hopeful by 0.7 eV or more."}, "notes": ["The limits are from vacancies of Pd, Ge and S; interstitial Pd, Ge and S; the antisites S on Pd, S on Ge, Pd on S, Ge on Pd, Pd on Ge and Ge on S. Net charges are in brackets, with any spin. With its electrons paired, each is taken at its usual charges, or, if it has none, at growing charges of both signs, up to one that is too great for it, and beyond 4 only as far as its ions' full charges lead. Unpaired electrons are tried where one of those states has a level for them. A listed state needn't be the defect's stable one anywhere in the gap, and at a high charge may include carriers that the host traps beside it. The supercell has 50 atoms, and its images lie 9.9 Å apart. There, at one mean-value k-point, away from Γ, VASP relaxed 82 defect structures with PBEsol, and then, with r²SCAN+rVV10, each defect's best at each charge that it held. A relaxation stops, often at its first step in the second functional, once it is predicted to gain under 4 meV more in the first or 8 meV in the second, and that gain is counted. One that runs out of steps may have up to 50 meV left. The size correction (after Kumagai and Oba) uses a static permittivity of 5.9 to 11.2 by axis.", "A limit is the Fermi level at which the first of these native defects costs nothing, and says nothing of whether a dopant dissolves or is shallow.", "The remaining notes are on the crystal's structure and ground state.", "The gap in r²SCAN+rVV10 is typically 20 to 30% too narrow, by our tests."], "values": {"host_band_gap_eV": 2.23, "p_type_limit_above_valence_band_eV": 0.05, "n_type_limit_below_conduction_band_eV": -0.12, "growth_for_these_limits": "the best for each doping"}, "structure": {"cell": {"a": 14.185, "b": 3.462, "c": 9.102, "beta": 106.76}, "sites": [["Pd", "4i", 0.1137, 0, 0.4724], ["Ge", "4i", 0.4145, 0, 0.1917], ["S", "4i", 0.1289, 0, 0.9679], ["S", "4i", 0.3227, 0, 0.3543], ["S", "4i", 0.4221, 0, 0.7073]], "relaxed_in": "r²SCAN+rVV10", "starting_structure": "a calculated one from the Materials Project"}, "ground_state": {"method": "r²SCAN+rVV10", "program": "our DFT code", "energy_above_hull_meV_per_atom": 0, "magnetic_order": "none"}, "notes_on_the_results": {"notes": ["Aligned by the mean electrostatic potential, HSE06's valence-band top lies 0.54 eV below r²SCAN+rVV10's, and its conduction-band bottom 0.36 eV above r²SCAN+rVV10's, whose gap is 1.32 eV with the supercell's settings. The chemical potentials are bounded by the crystal's competing phases, calculated in our DFT code with r²SCAN+rVV10 at 0 K. Any lower form of its own formula is ignored.", "p-type limit: 0.05 eV, counted from the valence-band top into the gap. With the Fermi level there, Ge on Pd (2+) costs nothing. By HSE06's edges that is too near the edge to tell whether p-type doping is hindered. This is in the growth that favours p-type doping most, with chemical potentials, counted from the elements at 0 K, of −0.85 eV for Pd, −1.03 eV for Ge and −0.09 eV for S, in equilibrium with solid PdS from the Materials Project and solid PdS₂ from the Materials Project.", "In that growth, with the Fermi level at the valence-band top, the formation energies, in the order in which the donors would pin it, are −0.11 eV for Ge on Pd (2+), −0.03 eV for Ge on Pd (+, spin 1/2), 0.16 eV for interstitial Pd (2+), 0.35 eV for interstitial Ge (2+), 0.62 eV for S on Pd (2+), 1.05 eV for interstitial Pd (3+, spin 1/2), 1.25 eV for interstitial Ge (3+, spin 1/2), 0.47 eV for interstitial Pd (+, spin 1/2), 0.54 eV for S on Pd (+, spin 1/2), 2.52 eV for interstitial Ge (4+), 2.27 eV for S on Ge (2+), 2.82 eV for Pd on S (2+), 2.07 eV for interstitial Ge (+, spin 1/2) and 2.16 eV for Pd on S (+, spin 1/2). Where a defect costs more at a greater charge, by these energies it never takes that charge with the Fermi level in the gap. Ge on Pd (2+) has 4 S at 2.39 to 2.43 Å and 1 Pd at 2.54 Å, where Pd had 4 S at 2.34 Å, and lies 0.7 Å off the site.", "n-type limit: −0.12 eV, counted from the conduction-band bottom into the gap, and so inside the band. Only with the Fermi level there would the Pd vacancy (2−) cost nothing. By HSE06's edges that is too near the edge to tell whether n-type doping is hindered. This is in the growth that favours n-type doping most, with chemical potentials, counted from the elements at 0 K, of −0.63 eV for Pd, −0.60 eV for Ge and −0.30 eV for S, in equilibrium with solid PdS from the Materials Project and solid PdGeS (structure by analogy). The limit depends on how stable solid PdGeS really is, for which only a predicted structure was used.", "In that growth, with the Fermi level at the conduction-band bottom, the formation energies, in the order in which the acceptors would pin it, are 0.25 eV for the Pd vacancy (2−), 0.79 eV for the S vacancy (2−), 1.12 eV for Pd on Ge (2−), 1.82 eV for Pd on Ge (3−, spin 1/2), 2.27 eV for the Ge vacancy (3−, spin 1/2), 1.52 eV for Ge on S (2−), 3.24 eV for the Ge vacancy (4−), 1.82 eV for interstitial S (2−), 2.88 eV for Pd on S (3−, spin 1/2), 1.94 eV for S on Pd (2−), 0.99 eV for the S vacancy (−, spin 1/2), 4.03 eV for Pd on S (4−), 1.03 eV for the Pd vacancy (−, spin 1/2), 2.11 eV for Pd on S (2−), 1.41 eV for Pd on Ge (−, spin 1/2), 1.59 eV for Pd on S (−, spin 1/2), 1.66 eV for Ge on S (−, spin 1/2), 1.91 eV for S on Pd (−, spin 1/2) and 2.50 eV for interstitial S (−, spin 1/2). Where a defect costs more at a greater charge, by these energies it never takes that charge with the Fermi level in the gap. Around the Pd vacancy (2−), its 4 nearest S (at first 2.34 Å away) move about 0.05 Å outwards.", "The S vacancy (2+), the S vacancy (+), S on Pd (4+), S on Pd (3+), S on Ge (+), Pd on S (4+) and Pd on S (3+) are left out, since each doesn't hold that charge here, and takes electrons from the valence band or from distant atoms. S on Pd (4−) and S on Pd (3−) are left out, since each doesn't hold that charge here, and gives electrons to the conduction band or to distant atoms. Whether a defect holds a charge was tested only in PBEsol or r²SCAN, so a state that is left out might be held with the Fermi level between r²SCAN's band edge and HSE06's. Both limits lie beyond r²SCAN's own band edges, so such a state could pin the Fermi level sooner. A hole or an electron in a wide orbital that is made of a band's own states is taken to move with that band's edge from r²SCAN to HSE06. The formation energies above include that change, which is 0.54 eV for interstitial Pd (3+, spin 1/2), 1.07 eV for interstitial Ge (4+), 0.54 eV for interstitial Ge (3+, spin 1/2), 0.36 eV for interstitial Ge (+, spin 1/2), 1.07 eV for S on Ge (2+), 1.07 eV for Pd on S (2+), 0.54 eV for Pd on S (+, spin 1/2), 0.73 eV for Pd on S (2−), 0.73 eV for Pd on S (4−), 0.36 eV for Pd on S (−, spin 1/2) and 0.36 eV for Pd on S (3−, spin 1/2)."]}, "run_times": {"this_property": ["Our DFT code, r²SCAN single point, 2 runs (10 atoms): 12 s (60 k-points) and 22 s (225 k-points) on 4 vCPUs (AMD EPYC).", "Our DFT code, r²SCAN single point with band energies (10 atoms, 60 k-points, bands at 104 k-points): 7 s on 16 vCPUs (AMD EPYC).", "Our DFT code, r²SCAN single point with band energies, 3 runs (10 atoms): from 9 s (96 k-points, bands at 4 k-points) to 12 s (60 k-points, bands at 52 k-points) on 4 vCPUs (AMD EPYC), summing to 33 s.", "Our DFT code, HSE06 single point with band energies (10 atoms, 81 k-points, bands at 5 k-points): 1.8 min on 16 vCPUs (AMD EPYC).", "Our DFT code, r²SCAN DFPT Γ-point phonons, permittivity and Born charges with their ground state (10 atoms, 81 k-points, 192-point k-mesh for the density and further k-points of its own for the field's response): 65 s on 16 vCPUs (AMD EPYC).", "pydefect, finite-size charge corrections, 116 runs: 2 to 4 s each on 4 vCPUs, summing to 5.2 min.", "Its runs, timed or not, include those on the perfect crystal, and any on an element, but not those behind its hull of competing phases."]}}